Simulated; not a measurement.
{"formula": "C26H10F8", "space_group": "P-1", "property": "band gap", "method": {"name": "HSE06, without phonons or spin–orbit coupling, but for the values that name the coupling", "program": "dft", "known_error": ""}, "notes": ["Coordinates of k are in the reciprocal axes of the conventional cell."], "structure": {"cell": {"a": 6.583, "b": 8.88, "c": 9.266, "alpha": 107.41, "beta": 104.52, "gamma": 108.72}, "sites": [["C", "2i", 0.0089, 0.06, 0.4617], ["C", "2i", 0.0715, 0.0072, 0.7105], ["C", "2i", 0.1066, 0.2397, 0.5627], ["C", "2i", 0.1674, 0.1831, 0.8045], ["C", "2i", 0.1853, 0.2997, 0.7296], ["C", "2i", 0.2758, 0.6954, 0.1603], ["C", "2i", 0.2785, 0.7964, 0.0708], ["C", "2i", 0.3629, 0.7738, 0.3317], ["C", "2i", 0.3622, 0.6744, 0.4277], ["C", "2i", 0.3689, 0.977, 0.1496], ["C", "2i", 0.4472, 0.7533, 0.5941], ["C", "2i", 0.4556, 0.9589, 0.4134], ["C", "2i", 0.4588, 0.0612, 0.3208], ["H", "2i", 0.2071, 0.5544, 0.0981], ["H", "2i", 0.2096, 0.7338, 0.9382], ["H", "2i", 0.2912, 0.5333, 0.3646], ["H", "2i", 0.3696, 0.0547, 0.079], ["H", "2i", 0.4444, 0.6761, 0.6655], ["F", "2i", 0.0547, 0.9001, 0.7864], ["F", "2i", 0.1266, 0.3571, 0.4986], ["F", "2i", 0.2442, 0.2459, 0.9671], ["F", "2i", 0.2808, 0.4703, 0.8233]], "relaxed_in": "r²SCAN+rVV10", "starting_structure": "a measured one from the Crystallography Open Database"}, "values": {"band_gap_eV": 3.17, "gap_type": "indirect, but nearly direct", "valence_top_at": "zone-boundary point k = (−0.5, 0.5, 0.5)", "conduction_bottom_at": "zone-boundary point k = (0, 0, 0.5)", "least_direct_gap_eV": 3.19, "least_direct_gap_at": "zone-boundary point k = (0, 0, 0.5)", "band_gap_with_spin_orbit_eV": 3.17}, "ground_state": {"method": "r²SCAN+rVV10", "program": "dft", "energy_above_hull_meV_per_atom": 293, "band_gap_eV": 2.62, "magnetic_order": "none"}, "notes_on_the_results": {"notes": ["Spin–orbit coupling doesn't change the gap in r²SCAN on this structure, and so is taken not to change HSE06's.", "The remaining notes are on the crystal's structure and ground state.", "Its volume ends 5% smaller than in the measured structure from which it began. The calculation leaves out thermal and zero-point expansion."]}, "run_times": {"this_property": ["HSE06 single point with band energies (44 atoms, 36 k-points, bands at 6 k-points): 43 s on 32 vCPUs (AMD EPYC).", "r²SCAN single point, 2 runs (44 atoms): 15 s (36 k-points) and 22 s (96 k-points) on 16 vCPUs (Intel Xeon).", "r²SCAN single point with band energies, 2 runs (44 atoms, 36 k-points): 20 s (bands at 126 k-points) and 24 s (bands at 30 k-points) on 16 vCPUs (Intel Xeon).", "r²SCAN+SOC single point with band energies (44 atoms, 36 k-points, with a search for the band edges over many further k-points): 46 s on 16 vCPUs (Intel Xeon).", "Together these used 57 vCPU-minutes.", "Of these, the runs added for a study of the band edges with spin–orbit coupling (methods run: r²SCAN, r²SCAN+SOC) used 34 vCPU-minutes.", "A calculation may also rest on runs that weren't added for it."]}}